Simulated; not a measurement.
{"formula": "Ba3ThSe7", "space_group": "Imm2", "property": "an insulator's quasiparticle gap, as photoemission measures it", "method": {"name": "G₀W₀, starting from the crystal as relaxed in r²SCAN+rVV10", "program": "dft", "settings": {"start": "HSE06"}, "as_run": ["G₀W₀ from HSE06, by the DFT code, on the structure that r²SCAN+rVV10 relaxed in the DFT code, with the screening's full dependence on frequency and without spin–orbit coupling or phonons."], "by_quantity": ["band gap, least direct gap: G₀W₀ from HSE06"], "in_general": "One step of many-body perturbation theory corrects a starting functional's band edges for screened exchange and correlation. Excitons, phonons and spin–orbit coupling, which usually lower absorption edges, are left out. Started from r²SCAN it averaged 0.1 eV above 24 simple solids' measured gaps, and started from HSE06 0.3, scattering by 0.2. From r²SCAN, shallow filled d levels left gaps too narrow, by 1.4 eV in CuCl and 0.5 in ZnO, probably partly because our basis is incomplete. The DFT code calculates the quasiparticle levels. Our own scripts extrapolate them in plane waves and k-points, interpolate the corrections onto the crystal's denser bands, and for heavy atoms may estimate spin–orbit coupling from its effect in r²SCAN."}, "notes": ["G₀W₀ from HSE06, by the DFT code, on the structure that r²SCAN+rVV10 relaxed in the DFT code, with the screening's full dependence on frequency and without spin–orbit coupling or phonons."], "caution": "Some of these results are doubtful; see the notes after them.", "structure": {"cell": {"a": 5.825, "b": 12.484, "c": 9.534}, "sites": [["Ba", "2a", 0, 0, 0], ["Ba", "4d", 0, 0.2605, 0.2917], ["Th", "2b", 0, 0.5, 0.9072], ["Se", "2a", 0, 0, 0.3493], ["Se", "4c", 0.2955, 0, 0.699], ["Se", "4d", 0, 0.2664, 0.9479], ["Se", "4d", 0, 0.4046, 0.6113]], "relaxed_in": "r²SCAN+rVV10", "starting_structure": "a calculated one from the Materials Project"}, "values": {"band_gap_by_G₀W₀_from_HSE06_in_eV": 2.51, "least_direct_gap_by_G₀W₀_from_HSE06_in_eV": 2.57, "excess_of_the_least_direct_gap_over_the_band_gap_by_G₀W₀_from_HSE06_in_eV": 0.06}, "notes_on_the_results": {"notes": ["Band gap by G₀W₀: 2.51 eV, indirect, from a point near k = (0.51, 0, 0) to the zone-boundary point k = (0.5, 0.5, 0). At their nearest, the two edges' k-points lie 0.25 Å⁻¹ apart. The least direct gap is 2.57 eV, at a point near k = (0.5, 0, 0). Other k-points, in another valley or along a flat band, lie so near an edge in energy that whether the gap is direct is too close to tell. Taken at face value, the valence band is 0.04 eV lower at the zone-boundary point k = (0.5, 0, 0.5) than at a point near k = (0.51, 0, 0). Here k is in the reciprocal axes of the conventional cell.", "In HSE06, G₀W₀'s two edge states lie 1.77 eV apart. With bare exact exchange in place of HSE06's exchange and correlation they would lie 7.2 eV apart, so screening takes back 4.7 eV. The quasiparticles' weights Z are 0.79 at the top and 0.80 at the bottom.", "Convergence: 45 k-points, with the screening and the empty bands cut off at 100 eV, give an unconverged 2.42 eV. Extrapolating the mesh, from 24 and 45 points, changes that by −0.01 eV. Extrapolating the basis, by runs with harder PAW files and cutoffs of up to 260 eV on a coarser mesh, from r²SCAN, and by a remainder that is fitted to higher cutoffs in small cells, changes it by +0.10 eV. An edge lies between the mesh's points, where the correction is interpolated. The numerical error is about ±0.09 eV, mostly from carrying the basis's effect from the coarser mesh to the edge states.", "Spin–orbit coupling narrows r²SCAN's gap by 0.04 eV."], "on_the_method": {"caveats": ["An edge lies between the mesh's points, where the correction is interpolated. The numerical error is about ±0.09 eV, mostly from carrying the basis's effect from the coarser mesh to the edge states."], "uncertainty_of_the_calculation": {"band gap": "0.09 eV"}}}, "run_times": {"this_calculation": ["G₀W₀@HSE06 quasiparticle energies with their ground state (11 atoms, 24 k-points, 864 bands, 100 eV screening cutoff): 1.9 min on 16 vCPUs (AMD EPYC).", "G₀W₀@HSE06 quasiparticle energies with their ground state (11 atoms, 45 k-points, 864 bands, 100 eV screening cutoff): 92 s on 60 vCPUs (AMD EPYC).", "G₀W₀@r²SCAN quasiparticle energies with their ground state, 2 runs (11 atoms, 4 k-points): 16 s (864 bands, 100 eV screening cutoff) and 26 s (924 bands, 105 eV screening cutoff) on 4 vCPUs (AMD EPYC).", "G₀W₀@r²SCAN quasiparticle energies with their ground state (11 atoms, 4 k-points, 1,745 bands, 165 eV screening cutoff): 27 s on 16 vCPUs (AMD EPYC).", "G₀W₀@r²SCAN quasiparticle energies with their ground state (11 atoms, 4 k-points, 3,377 bands, 260 eV screening cutoff): 51 s on 60 vCPUs (AMD EPYC).", "r²SCAN+rVV10 single point with band energies (11 atoms, 32 k-points, bands at 16 k-points): 11 s on 4 vCPUs (AMD EPYC).", "r²SCAN single point, 2 runs (11 atoms): 19 s (32 k-points) and 47 s (135 k-points) on 4 vCPUs (AMD EPYC).", "r²SCAN single point with band energies (11 atoms, 32 k-points, bands at 57 k-points): 13 s on 16 vCPUs (AMD EPYC).", "r²SCAN single point with band energies, 2 runs (11 atoms, 32 k-points): 7 s (bands at 1 k-point) and 32 s (bands at 28 k-points) on 4 vCPUs (AMD EPYC).", "r²SCAN+SOC single point with band energies (11 atoms, 32 k-points, with a search for the band edges over many further k-points): 38 s on 16 vCPUs (AMD EPYC).", "Together these used 3.4 vCPU-hours."]}}